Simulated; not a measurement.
{"formula": "CaAl2Ge2O8", "space_group": "P-3", "property": "elastic stiffness", "method": {"name": "r²SCAN, from the stresses under strains of about 1% with the atoms relaxed, at 0 K", "program": "dft", "known_error": "In our tests of r²SCAN on semiconductors and insulators without moments, the bulk modulus was typically 6% from the measured one (167 crystals), and the shear modulus 4%, mostly too high (57)."}, "notes": ["The constants are the independent ones, in Voigt's notation, with x along a and y in the plane of a and b.", "The first three moduli are a polycrystal's, as Hill's means of Reuss's and Voigt's bounds, and they give the sound speeds and the Debye temperature. The hydrostatic bulk modulus is a single crystal's, in the limit of zero pressure. The minimum conductivity is Cahill's estimate of what vibrations alone would carry in the same solid fully disordered, at high temperature, and isn't the crystal's.", "An elastically stable crystal can still have unstable vibrations.", "The remaining notes are on the crystal's structure and ground state.", "The gap in r²SCAN is typically 20 to 30% too narrow, by our tests."], "structure": {"cell": {"a": 5.232, "c": 7.496}, "sites": [["Ca", "1a", 0, 0, 0], ["Al", "2d", "1/3", "2/3", 0.2737], ["Ge", "2d", "1/3", "2/3", 0.727], ["O", "2d", "1/3", "2/3", 0.5005], ["O", "6g", 0.0009, 0.3747, 0.8121]], "relaxed_in": "r²SCAN", "starting_structure": "a calculated one, made by putting other elements into a structure from the Materials Project or the Crystallography Open Database and relaxing it with the learned potential PET-OMat"}, "values": {"bulk_modulus_GPa": 100, "shear_modulus_GPa": 42.1, "young_modulus_GPa": 111, "poisson_ratio": 0.32, "elastically_stable": true, "elastic_constants_GPa": {"C11": 181, "C12": 85.9, "C13": 55.5, "C33": 157, "C44": 32.5, "C14": 1.2, "C15": 6.9}, "density_g_per_cm3": 3.43, "hydrostatic_bulk_modulus_GPa": 99.5, "bulk_modulus_bounds_GPa": [99.5, 101], "shear_modulus_bounds_GPa": [40.3, 43.9], "universal_anisotropy_index": 0.46, "bulk_over_shear_modulus": 2.38, "young_moduli_along_x_y_z_GPa": [131, 131, 134], "linear_compressibilities_along_x_y_z_per_TPa": [2.84, 2.84, 4.37], "longitudinal_sound_speed_km_per_s": 6.75, "transverse_sound_speed_km_per_s": 3.5, "mean_sound_speed_km_per_s": 3.92, "debye_temperature_K": 488, "minimum_lattice_thermal_conductivity_W_per_m_K": 1.3}, "ground_state": {"method": "r²SCAN", "program": "dft", "energy_above_hull_meV_per_atom": 42, "magnetic_order": "none"}, "run_times": {"this_property": ["r²SCAN relaxation in a fixed cell for the elastic constants, 3 runs (13 atoms, 150 k-points): from 3 s (3 steps) to 4 s (5 steps) on one H100 GPU, summing to 10 s.", "r²SCAN relaxation in a fixed cell for the elastic constants, 2 runs (13 atoms, 150 k-points, 5 steps): 14 to 30 s each on 16 vCPUs.", "Together these used 12 vCPU-minutes and 10 s of an H100."]}}